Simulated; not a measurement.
{"step": "SiH3CH3* → CH3* + SiH3*", "covered_by": "F*, 21 in the cell, or 15.4 a nm²", "face": "C54-TiSi₂(111)", "about": "Part of a network of reactions for the thermal atomic layer deposition of TiSi2 on itself. The slab was cut from the crystal at rev-vdW-DF2's lattice (a = 4.805, b = 8.267, c = 8.541 Å), and is 6.9 Å thick, with its lowest 42% of atoms held and Si outermost. In rev-vdW-DF2 it had the lowest surface energy of 26 endings of 9 low-index faces that aren't polar, each in its smallest cell, at chemical potentials midway between those of the film's equilibria with its two neighbouring solids. In rev-vdW-DF2's tests of this slab with Cl, CO and an adatom, a finer k-mesh than the energies' moved an energy of adsorption by up to 0.01 eV (1.1%), a wider cell (where the site was the same) by 0.006 eV (0.5%), and more held layers by 0.04 eV (3.5%), where the percentages are of those energies' mean size. The film is taken to be this form of the crystal, though it may grow in another, or be amorphous.", "method": "Plane-wave PAW DFT in our DFT code. rev-vdW-DF2 made the structures and vibrations, from starts that learned potentials proposed, and r²SCAN+rVV10, optB88-vdW and RPBE are single points on those structures. optB88-vdW is close kin to rev-vdW-DF2, so their agreement shows little. RPBE has no dispersion, so it binds large fragments too weakly, to the slab and to each other. A star marks what is adsorbed. Energies are electronic, with no zero-point energy unless they say so. PET-MAD ran with D3 dispersion. The slab is Ti24Si48, with its lowest 30 atoms held, in a cell of 1.36 nm² by 25 Å, with a dipole correction. Its k-mesh is 2×2 shifted for structures and 3×3 for energies, which are extrapolated from a Gaussian smearing of 0.2 eV. Each energy had a search for lower electronic states. rev-vdW-DF2's also tested for a magnet, and the other methods have spin only where it found one. In a bond or a structure the slab's atoms are marked (s) and the layer's (l), and z is from the slab's highest atom under the layer alone. Atoms count as bonded within 1.22 times the sum of their covalent radii plus 0.1 Å, and hollows of different stacking aren't told apart. Wavenumbers are with the slab held still, so by the reduced mass the stretch of a bond to one of its atoms is too low, by up to about half where that atom is much the lighter. The layer is held still too, so the stretch of a heavy atom's bond to one of its light atoms can be several times too low. The layer's copies are spectators, and whatever the equation names is added to them. Every structure has that same count, which stay whole on the slab but are arranged anew, and its energy is taken against the layer alone, as its own search arranged it, which needn't be the lowest way. What is added can squeeze the spectators into the rest of a small cell, which can cost more than on a wide face at this coverage. Only a metal atom that is added, bare or in a complex, may bond to spectators, and not if one of its ligands is their like. Any other bond to one counts as another species, and so as another step. Whether such a layer would form, or last at a process's temperature, isn't tested here. Each reactant and product is at its lowest found, in a cell of its own with the whole layer. But SiH3CH3* was sought by landing the free molecule, so a lower form may lie behind a barrier. A path may pass through such a form, and the values still count from the given one.", "the_layer_alone_in_rev-vdW-DF2": {"copies_by_their_bonds": {"F to 1 Si and 1 Ti": 11, "F to 1 Si": 9, "F to 2 Ti": 1}, "it_rebuilds_the_face": "It moves atoms of the slab by up to about 1.7 Å."}, "search": "The learned potential PET-MAD began 36 scans and 80 guesses with the bonds half made, tried tops in 96 further arrangements of the spectators, and refined the lowest.", "known_errors": ["Against 15 barriers of small molecules on Ru, Rh, Ir and NiAl, derived from measurements (three are those of functionals that match molecular beams, one of them RPBE), the mean absolute error was 0.41 eV (46% of the mean size) in rev-vdW-DF2, 0.50 (55%) in r²SCAN+rVV10, 0.35 (39%) in optB88-vdW and 0.16 (18%) in RPBE. On average rev-vdW-DF2 put the 7 from the gas 0.56 eV (77%) too low, the 5 splittings on the surface 0.29 eV (31%) too low and the 3 recombinations 0.28 eV (22%) too high. In rev-vdW-DF2, 29 differences between them of over 0.2 eV (0.87 on average) were 58% off, and 86% had the right sign. So rev-vdW-DF2 missed our pass mark (0.2 eV and 25%, with differences under 50% off and 85% right in sign). RPBE met it. Trends between faces are barely tested. No measured case had a halogen, a precursor or a large ligand, or was on Mo or a silicide.", "That check is of clean faces. Among spectators only two values were checked, water's binding among O on Ru and CO's barrier to burning among O on Rh (with 0.44 of a layer, against the measured 0.5), and the mean absolute error was 0.18 eV (20% of the mean size) in rev-vdW-DF2, 0.33 (37%) in r²SCAN+rVV10, 0.18 (21%) in optB88-vdW and 0.27 (30%) in RPBE. These are too few for a pass.", "A lower arrangement may exist. A fragment that is no step's reactant has seldom had such a start.", "Of 161 random states and tops on covered faces, a search twice as long from another seed found one lower by over 0.1 eV for 29 (18%), by 1.12 eV at most, and only a higher one for 25. It found one for 1 of the 2 that had none.", "In 14 random cases with no spin in the narrower cells, VASP's r²SCAN+rVV10 gave the saddles' heights over their two ends within 0.008 eV of this program's on average (1.0% of their mean size), and 0.04 eV at worst."], "outcome": "Its barrier is unknown, which doesn't show that the step is slow. At the top that was found, a spectator had reacted or been pushed off, or an atom of the slab had left its site. That may mean that the layer leaves it no room or reacts with it, or only that the search failed.", "reaction_energy_eV": {"clean": {"rev-vdW-DF2": 0.06, "r²SCAN+rVV10": 0.03, "optB88-vdW": 0.14, "RPBE": 0.16}}, "notes": ["SiH3CH3* is bound differently on the clean face (Si to 1 Ti; H to 1 Ti), so the two faces' values are of unlike states."], "notes_on_the_results": {"doubts": ["SiH3CH3*, with the layer, moves an atom of the slab by about 2.0 Å, so it doesn't simply lie on the face as that was cut.", "CH3*, with the layer, moves an atom of the slab by about 1.76 Å, so it doesn't simply lie on the face as that was cut.", "SiH3*, with the layer, moves an atom of the slab by about 2.2 Å, so it doesn't simply lie on the face as that was cut."]}, "run_times": ["a search for a fragment's layers with the learned potential PET-MAD (102 atoms): 4,499 s on 16 vCPUs (AMD EPYC).", "anneals by molecular dynamics, and relaxations with a learned potential, and not DFT (93 atoms): 82 s on one shared H100.", "relaxations with a learned potential, and not DFT (93 atoms): 4 s on one shared H100.", "rev-vdW-DF2 relaxation of a slab in our DFT code, 4 runs (93 atoms): 66 to 75 s each on 16 vCPUs (AMD EPYC).", "rev-vdW-DF2 single point on a slab in our DFT code, with a search for lower electronic states, 4 runs (93 to 101 atoms): 66 to 288 s each on 16 vCPUs (AMD EPYC, Intel Xeon).", "a search for a fragment's poses with the learned potential PET-MAD (80 atoms): 201 s on 16 vCPUs (AMD EPYC).", "a search for a step's saddles with the learned potential PET-MAD, 2 runs (80 to 101 atoms): 1,254 to 4,216 s each on 16 vCPUs (AMD EPYC).", "a search for a fragment's poses among spectators with the learned potential PET-MAD (101 atoms): 954 s on 16 vCPUs (Intel Xeon).", "rev-vdW-DF2 search for a saddle and its ends in our DFT code, with the learned potential PET-MAD choosing the steps (101 atoms): 955 s on 16 vCPUs (AMD EPYC).", "r²SCAN+rVV10 single point on a slab in our DFT code, with a search for lower electronic states, 2 runs (93 to 101 atoms): 321 to 376 s each on 16 vCPUs (Intel Xeon).", "optB88-vdW single point on a slab in our DFT code, with a search for lower electronic states, 2 runs (93 to 101 atoms): 48 to 57 s each on 16 vCPUs (AMD EPYC).", "RPBE single point on a slab in our DFT code, with a search for lower electronic states, 2 runs (93 to 101 atoms): 34 to 82 s each on 16 vCPUs (AMD EPYC, Intel Xeon).", "rev-vdW-DF2 force constants of an adsorbate by finite differences in our DFT code, 2 runs (101 atoms): 327 to 667 s each on 16 vCPUs (AMD EPYC, Intel Xeon)."]}